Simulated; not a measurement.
{"series": "recombinative desorption, as the site changes (reaction: Br* + H* → HBr(g); crystal: Si; face: (110); cover of the other sites: H)", "what_changes": "the site", "about": "These values are gathered from the members' own records, and the series may have further members that aren't given here. A pair of members is compared in the methods that have both. The methods disagree on it if two put it in opposite orders, each by more than any stated margin, and it's otherwise too close to tell if one is within that margin. Signs are counted likewise. A percentage is null where the mean size is within the margin. Agreement between methods doesn't show that they're right.", "quantities": [{"quantity": "the largest rise on the whole way from the reactants to the products, any desorption included, in eV", "methods_and_checks": [{"for": ["at two bonded surface atoms (Si–Br and Si–H)"], "about": "Plane-wave PAW DFT on slabs in the DFT code, with no zero-point terms. A learned potential proposed the structures, r²SCAN+rVV10 converged them, and any other method is a single point on those. This sort of step missed our check against measurements. Against 6 measured barriers to the desorption of H₂ from Si, Ge and diamond, and of HCl and HBr from Ge, with zero-point terms added and the lowest of our mechanisms for each, r²SCAN+rVV10 was off by 0.33 eV on average (15% of their mean size), and too high in 4. On the same structures the error was 0.34 eV (15%) in HSE06-D3(BJ), 0.43 eV (19%) in rev-vdW-DF2, 0.49 eV (21%) in RPBE. Of 8 differences over 0.3 eV between those cases, r²SCAN+rVV10 had the right sign in 8, and was off by 0.63 eV (39%) on average. Most of the references rest on desorption peaks with an assumed prefactor, and are uncertain by about 15%. The largest misses, on diamond, are each for one mechanism. RPBE has no dispersion term, so can put a state that dispersion binds, as it does a large adsorbed molecule, far too high. The methods' agreement is therefore also counted without it. A value “on a cluster” is a hybrid's on the slab, corrected to the named method on a cluster that is cut from it, and so isn't independent of that hybrid's."}, {"for": ["at two top atoms that face each other across a trough (Si–Br and Si–H)"], "about": "Plane-wave PAW DFT on slabs in the DFT code, with no zero-point terms. A learned potential proposed the structures, r²SCAN+rVV10 converged them, and any other method is a single point on those. This sort of step missed our check against measurements. Against 6 measured barriers to the desorption of H₂ from Si, Ge and diamond, and of HCl and HBr from Ge, with zero-point terms added and the lowest of our mechanisms for each, r²SCAN+rVV10 was off by 0.33 eV on average (15% of their mean size), and too high in 4. On the same structures the error was 0.34 eV (15%) in HSE06-D3(BJ), 0.43 eV (19%) in rev-vdW-DF2, 0.49 eV (21%) in RPBE. Of 8 differences over 0.3 eV between those cases, r²SCAN+rVV10 had the right sign in 8, and was off by 0.63 eV (39%) on average. Most of the references rest on desorption peaks with an assumed prefactor, and are uncertain by about 15%. The largest misses, on diamond, are each for one mechanism. RPBE has no dispersion term, so can put a state that dispersion binds, as it does a large adsorbed molecule, far too high. The methods' agreement is therefore also counted without it."}], "members": [{"member": "at two bonded surface atoms (Si–Br and Si–H)", "note": "Its own record lists a doubt.", "r²SCAN+rVV10": 3.17, "CCSD(T) on a cluster": 3.17, "HSE06-D3(BJ)": 3.17, "rev-vdW-DF2": 2.9, "RPBE": 2.45, "ωB97M-V on a cluster": 3.22}, {"member": "at two top atoms that face each other across a trough (Si–Br and Si–H)", "note": "No saddle was found.", "r²SCAN+rVV10": 3.17, "HSE06-D3(BJ)": 3.24, "rev-vdW-DF2": 3.11, "RPBE": 2.62}], "agreement": {"margin": 0.03, "all methods but CCSD(T) on a cluster and RPBE and ωB97M-V on a cluster": {"on_each_member's_sign": {"agree": 2, "disagree": 0}, "on_each_pair's_order": {"agree": 0, "disagree": 0, "too_close_to_tell": 1}}, "all methods": {"on_each_member's_sign": {"agree": 2, "disagree": 0}, "on_each_pair's_order": {"agree": 0, "disagree": 0, "too_close_to_tell": 1}}, "HSE06-D3(BJ) against r²SCAN+rVV10": {"on_each_member's_sign": {"agree": 2, "disagree": 0}, "on_each_pair's_order": {"agree": 0, "disagree": 0, "too_close_to_tell": 1}, "mean_difference": 0.035, "mean_absolute_difference_as_percent_of_the_mean_size": 1.1, "mean_absolute_difference_in_changes_between_members_as_percent_of_their_mean_size": null}, "rev-vdW-DF2 against r²SCAN+rVV10": {"on_each_member's_sign": {"agree": 2, "disagree": 0}, "on_each_pair's_order": {"agree": 0, "disagree": 0, "too_close_to_tell": 1}, "mean_difference": -0.165, "mean_absolute_difference_as_percent_of_the_mean_size": 5.2, "mean_absolute_difference_in_changes_between_members_as_percent_of_their_mean_size": null}, "RPBE against r²SCAN+rVV10": {"on_each_member's_sign": {"agree": 2, "disagree": 0}, "on_each_pair's_order": {"agree": 0, "disagree": 0, "too_close_to_tell": 1}, "mean_difference": -0.635, "mean_absolute_difference_as_percent_of_the_mean_size": 20.0, "mean_absolute_difference_in_changes_between_members_as_percent_of_their_mean_size": null}}}, {"quantity": "the reaction energy, in eV", "methods_and_checks": [{"for": ["at two bonded surface atoms (Si–Br and Si–H)"], "about": "Plane-wave PAW DFT on slabs in the DFT code, with no zero-point terms. A learned potential proposed the structures, r²SCAN+rVV10 converged them, and any other method is a single point on those. This sort of step missed our check against measurements. Against 6 measured barriers to the desorption of H₂ from Si, Ge and diamond, and of HCl and HBr from Ge, with zero-point terms added and the lowest of our mechanisms for each, r²SCAN+rVV10 was off by 0.33 eV on average (15% of their mean size), and too high in 4. On the same structures the error was 0.34 eV (15%) in HSE06-D3(BJ), 0.43 eV (19%) in rev-vdW-DF2, 0.49 eV (21%) in RPBE. Of 8 differences over 0.3 eV between those cases, r²SCAN+rVV10 had the right sign in 8, and was off by 0.63 eV (39%) on average. Most of the references rest on desorption peaks with an assumed prefactor, and are uncertain by about 15%. The largest misses, on diamond, are each for one mechanism. RPBE has no dispersion term, so can put a state that dispersion binds, as it does a large adsorbed molecule, far too high. The methods' agreement is therefore also counted without it. A value “on a cluster” is a hybrid's on the slab, corrected to the named method on a cluster that is cut from it, and so isn't independent of that hybrid's."}, {"for": ["at two top atoms that face each other across a trough (Si–Br and Si–H)"], "about": "Plane-wave PAW DFT on slabs in the DFT code, with no zero-point terms. A learned potential proposed the structures, r²SCAN+rVV10 converged them, and any other method is a single point on those. This sort of step missed our check against measurements. Against 6 measured barriers to the desorption of H₂ from Si, Ge and diamond, and of HCl and HBr from Ge, with zero-point terms added and the lowest of our mechanisms for each, r²SCAN+rVV10 was off by 0.33 eV on average (15% of their mean size), and too high in 4. On the same structures the error was 0.34 eV (15%) in HSE06-D3(BJ), 0.43 eV (19%) in rev-vdW-DF2, 0.49 eV (21%) in RPBE. Of 8 differences over 0.3 eV between those cases, r²SCAN+rVV10 had the right sign in 8, and was off by 0.63 eV (39%) on average. Most of the references rest on desorption peaks with an assumed prefactor, and are uncertain by about 15%. The largest misses, on diamond, are each for one mechanism. RPBE has no dispersion term, so can put a state that dispersion binds, as it does a large adsorbed molecule, far too high. The methods' agreement is therefore also counted without it."}], "members": [{"member": "at two bonded surface atoms (Si–Br and Si–H)", "note": "Its own record lists a doubt.", "r²SCAN+rVV10": 3.17, "CCSD(T) on a cluster": 3.17, "HSE06-D3(BJ)": 3.17, "rev-vdW-DF2": 2.9, "RPBE": 2.45, "ωB97M-V on a cluster": 3.22}, {"member": "at two top atoms that face each other across a trough (Si–Br and Si–H)", "r²SCAN+rVV10": 3.17, "HSE06-D3(BJ)": 3.24, "rev-vdW-DF2": 3.11, "RPBE": 2.62}], "agreement": {"margin": 0.03, "all methods but CCSD(T) on a cluster and RPBE and ωB97M-V on a cluster": {"on_each_member's_sign": {"agree": 2, "disagree": 0}, "on_each_pair's_order": {"agree": 0, "disagree": 0, "too_close_to_tell": 1}}, "all methods": {"on_each_member's_sign": {"agree": 2, "disagree": 0}, "on_each_pair's_order": {"agree": 0, "disagree": 0, "too_close_to_tell": 1}}, "HSE06-D3(BJ) against r²SCAN+rVV10": {"on_each_member's_sign": {"agree": 2, "disagree": 0}, "on_each_pair's_order": {"agree": 0, "disagree": 0, "too_close_to_tell": 1}, "mean_difference": 0.035, "mean_absolute_difference_as_percent_of_the_mean_size": 1.1, "mean_absolute_difference_in_changes_between_members_as_percent_of_their_mean_size": null}, "rev-vdW-DF2 against r²SCAN+rVV10": {"on_each_member's_sign": {"agree": 2, "disagree": 0}, "on_each_pair's_order": {"agree": 0, "disagree": 0, "too_close_to_tell": 1}, "mean_difference": -0.165, "mean_absolute_difference_as_percent_of_the_mean_size": 5.2, "mean_absolute_difference_in_changes_between_members_as_percent_of_their_mean_size": null}, "RPBE against r²SCAN+rVV10": {"on_each_member's_sign": {"agree": 2, "disagree": 0}, "on_each_pair's_order": {"agree": 0, "disagree": 0, "too_close_to_tell": 1}, "mean_difference": -0.635, "mean_absolute_difference_as_percent_of_the_mean_size": 20.0, "mean_absolute_difference_in_changes_between_members_as_percent_of_their_mean_size": null}}}]}